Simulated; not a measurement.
{"formula": "MoOF2", "space_group": "I4/mcm", "property": "plasma frequency and Fermi velocity", "method": {"name": "r²SCAN+U (U = 2.7 eV on Mo)", "program": "The DFT code and BoltzTraP2 26.3.1", "known_error": "In our tests on 28 metals, its plasma frequencies missed the measured ones by 13% in the median and were mostly too high, most of all in the magnets Fe and FeSn, at 1.7 and 2.6 times the measured."}, "notes": ["These figures depend on the U, and this method can leave a real Mott insulator metallic.", "These are the figures of the magnetic order that is given, and can change much with that order.", "The remaining notes are on the crystal's structure and ground state.", "r²SCAN+U can choose the wrong magnetic order, or give one to a crystal that really has none."], "caution": "Some of these results are doubtful; see the notes after them.", "structure": {"cell": {"a": 5.589, "c": 7.568}, "sites": [["Mo", "4c", 0, 0, 0], ["O", "4a", 0, 0, 0.25], ["F", "8h", 0.1796, 0.6796, 0]], "relaxed_in": "r²SCAN+U (U = 2.7 eV on Mo)", "starting_structure": "a calculated one, made by putting other elements into a structure from the Materials Project or the Crystallography Open Database and relaxing it with the learned potential PET-OMat"}, "values": {"plasma_frequency_eV": null, "rms_fermi_velocity_1e5_m_per_s": null, "resistivity_times_mean_free_path_1e-16_ohm_m2": null, "spin_polarisation_of_current_percent": null}, "ground_state": {"method": "r²SCAN+U", "program": "dft", "energy_above_hull_meV_per_atom": 35, "magnetic_order": "ferromagnetic", "kind_of_order_is_decided_in_this_method": false}, "notes_on_the_results": {"notes": ["The sums over the Fermi surface are at 300 K, without spin–orbit coupling. The plasma frequency is Drude's, unscreened. All electrons are taken to have one mean free path λ, which isn't calculated. Correlations that make electrons heavier are left out. The figures below failed a check, so they are only a guide, and aren't given as values.", "The plasma frequency is 0.43 eV in the ab plane and 3.42 along c, with a root mean square of 2.01. The root-mean-square velocity is 5.54 × 10⁵ m/s.", "The resistivity times λ is 854 × 10⁻¹⁶ Ω m² in the ab plane and 27.6 along c, with a harmonic mean of 77.7.", "The mean plasma frequency is 2.01 eV for the majority spin and 0.00 eV for the minority spin, which add in squares. In these sums the two spins have 0.07 and 0.00 states per eV and atom. With one relaxation time, the current's spin polarisation is 100%, in favour of the majority spin.", "These figures aren't settled: between the two densest k-meshes that were used, the lowest, the middle and the highest plasma frequency differ by 0.00, 0.00 and 0.38 eV, and their root mean square by 11%.", "These figures fail our check of the slopes at some points, where the interpolated ones are about 19% too shallow.", "The remaining notes are on the crystal's structure and ground state.", "The magnetic order is undecided, since the states that were compared may fill their orbitals differently.", "The crystal comes out as a metal with its U, which suits insulators: a U favours moments, and an order of charges or orbitals that would open a gap can be missed."]}, "run_times": {"this_property": ["r²SCAN+U single point with band energies (8 atoms, 75 k-points, bands at 66 k-points, spin-polarised): 12 s on 4 vCPUs (AMD EPYC).", "r²SCAN+U single point with band energies, 33 runs (8 atoms, 75 k-points, spin-polarised): from 11 s (bands at 163 k-points) to 39 s (bands at 1,099 k-points) on 16 vCPUs (AMD EPYC), summing to 13 min.", "BoltzTraP2, band interpolation and Boltzmann transport, 5 runs (8 atoms, 4 bands): from 5 s (66 irreducible k-points) to 63 s (2,601 irreducible k-points) on 4 vCPUs (AMD EPYC), summing to 98 s.", "BoltzTraP2, band interpolation and Boltzmann transport, 2 runs (8 atoms, 4 bands): 4.6 min (7,200 irreducible k-points) and 29 min (15,376 irreducible k-points) on 32 vCPUs.", "Together these used 21 vCPU-hours."]}}